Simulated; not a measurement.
{"formula": "Ti6MoPd", "space_group": "I4/mmm", "property": "altermagnetism and spin splitting", "method": {"name": "r²SCAN", "program": "dft", "known_error": "Its classing of a given order agreed with a second analysis for all 137 antiferromagnets in our tests, so it is as sure as the calculated order and structure."}, "notes": ["The remaining notes are on the crystal's structure and ground state.", "r²SCAN can give a metal moments that are too large, or that the real one lacks, and can choose the wrong order."], "structure": {"cell": {"a": 4.459, "c": 13.217}, "sites": [["Ti", "4e", 0, 0, 0.2451], ["Ti", "8g", 0, 0.5, 0.117], ["Mo", "2a", 0, 0, 0], ["Pd", "2b", 0, 0, 0.5]], "relaxed_in": "r²SCAN", "starting_structure": "a calculated one from the Alexandria database"}, "values": {"is_altermagnet": false, "largest_spin_moment_within_a_sphere_μB": 0.87}, "ground_state": {"method": "r²SCAN", "program": "dft", "energy_above_hull_meV_per_atom": 56, "magnetic_order": "antiferromagnetic"}, "notes_on_the_results": {"notes": ["In the calculated order, spins are opposed in all of the Ti1–Ti1 pairs at 3.16 Å and in none at 4.46 Å. An element's sites are numbered as they come in the structure. The real crystal's pattern can be another.", "It isn't an altermagnet, since an inversion takes one spin's atoms to the other's, which makes the two spins' bands the same at every k-point. None of the orders that were searched is one."]}}